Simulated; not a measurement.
{"formula": "AgTcCl5", "space_group": "P-1", "property": "band gap", "method": {"name": "HSE06, without phonons or spin–orbit coupling", "program": "dft", "known_error": "In our one test on a magnet of a 4d or 5d metal HSE06's gap was about 2 eV wider than the measured one, and in 44 magnetic insulators of 3d metals it missed by 0.7 eV on average."}, "notes": ["Whether the gap is direct is judged in the zone of the magnetic cell, which is twice as large as the crystal's primitive cell and folds its bands.", "The remaining notes are on the crystal's structure and ground state.", "r²SCAN+rVV10 can choose the wrong magnetic order, or give one to a crystal that really has none."], "structure": {"cell": {"a": 6.815, "b": 7.8, "c": 8.068, "alpha": 104.12, "beta": 112.53, "gamma": 103.06}, "sites": [["Ag", "2i", 0.2312, 0.8034, 0.6891], ["Tc", "1a", 0, 0, 0], ["Tc", "1h", 0.5, 0.5, 0.5], ["Cl", "2i", 0.0142, 0.0381, 0.7264], ["Cl", "2i", 0.2224, 0.4272, 0.6026], ["Cl", "2i", 0.2338, 0.3317, 0.1627], ["Cl", "2i", 0.3123, 0.8998, 0.0665], ["Cl", "2i", 0.4124, 0.7632, 0.4593]], "relaxed_in": "r²SCAN+rVV10", "starting_structure": "a calculated one from the Alexandria database"}, "values": {"band_gap_eV": 1.96, "gap_type": "direct", "least_direct_gap_eV": 1.96}, "ground_state": {"method": "r²SCAN+rVV10", "program": "dft", "energy_above_hull_meV_per_atom": 53, "band_gap_eV": 1.0, "magnetic_order": "antiferromagnetic"}, "notes_on_the_results": {"notes": ["The remaining notes are on the crystal's structure and ground state.", "The crystal's relaxation began in space group C2/c with 14 atoms in the primitive cell, and didn't keep that symmetry."]}, "run_times": {"this_property": ["HSE06 single point with band energies (28 atoms, 12 k-points, bands at 6 k-points, spin-polarised): 49 s on 32 vCPUs (Intel Xeon)."]}}